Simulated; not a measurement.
{"formula": "SnSi2As4", "space_group": "P-42m", "property": "Mössbauer parameters", "of": {"nucleus": "119Sn"}, "method": {"name": "r²SCAN", "program": "dft", "known_error": "In our tests its isomer shifts missed 27 measured ones by 0.12 mm/s on average, and its splittings were typically a quarter off, and too large for tin(II)."}, "notes": ["The parameters are for atoms at rest. Velocities are for the γ ray of 23.87 keV. The splitting has the sign of eQVzz, for the excited level's tabulated quadrupole moment Q of −132 mb (Stone, IAEA, INDC(NDS)-0833, 2021).", "The isomer shift is against CaSnO₃ or SnO₂, from the density at the nucleus by a straight line that is fitted to the measured shifts of 27 sites. How well it ranks similar crystals hasn't been tested.", "Spin–orbit coupling is left out, which can move the gradients at and beside Sn. In our tests it moved some heavy elements' by next to nothing, and Bi's in Bi₂Se₃ by over half."], "caution": "The crystal's structure or ground state is in some doubt; see the notes after the results.", "values": {"sites": {"Sn": {"isomer_shift_mm_per_s": 1.92, "quadrupole_splitting_mm_per_s": 0.23, "Vzz_1e21_V_per_m2": -2.72, "asymmetry": 0, "Vzz_axis": "along c"}}}, "structure": {"cell": {"a": 5.406, "c": 5.717}, "sites": [["Sn", "1a", 0, 0, 0], ["Si", "2f", 0.5, 0, 0.5], ["As", "4n", 0.2889, 0.2889, 0.2479]], "relaxed_in": "r²SCAN", "starting_structure": "a calculated one from the Alexandria database"}, "ground_state": {"method": "r²SCAN", "program": "dft", "energy_above_hull_meV_per_atom": 69, "magnetic_order": "none"}, "notes_on_the_results": {"notes": ["By Löwdin's projections, Sn's valence shell holds 1.35 s and 2.28 p electrons, of which the p orbital along the axis of Vzz holds 0.80 electrons, and the two across it 0.74 each on average. These counts move charge from anions to cations, so they compare only between sites with like neighbours, and to about 0.03 electron. In our tests an imbalance of under 0.2 electron followed the gradient poorly. In a few test crystals an s electron was worth about +3.6 mm/s of shift, and a p electron −0.4.", "The remaining notes are on the crystal's structure and ground state.", "In r²SCAN, a gap as narrow as this crystal's is often half the real one, or less."]}, "run_times": {"this_property": ["r²SCAN single point with electric field gradients (7 atoms, 250 k-points): 9 s on 4 vCPUs (AMD EPYC).", "r²SCAN single point (7 atoms, 250 k-points): 11 s on 4 vCPUs (AMD EPYC).", "Together these used 80 vCPU-seconds."]}}